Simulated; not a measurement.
{"formula": "BaSrCl4", "space_group": "R-3m", "property": "effective masses", "method": {"name": "r²SCAN+rVV10 without spin–orbit coupling or phonons, as the bare bands' conductivity masses, averaged over each edge's carriers at 300 K", "program": "The DFT code and BoltzTraP2 26.3.1", "known_error": "In our tests against HSE06 with spin–orbit coupling, r²SCAN's mean masses were 8% off for the electrons of 12 semiconductors and 13% off for the holes of nine, which were mostly too light."}, "notes": ["A carrier's mass is the harmonic mean over directions.", "The distance to the next band is the least at one k-point, among the states within 0.1 eV of the edge.", "Coordinates of k are in the reciprocal axes of the conventional cell.", "The remaining notes are on the crystal's structure and ground state.", "The gap of a halide in r²SCAN+rVV10 is typically 25 to 35% too narrow, by our tests."], "caution": "Some of these results are doubtful; see the notes after them.", "values": {"electron_mass_mₑ": 0.95, "electron_masses_by_direction_mₑ": {"in the ab plane": 0.97, "along c": 0.92}, "electron_density_of_states_mass_mₑ": 2.0, "effective_density_of_conduction_states_at_300_K_per_cm3": 6.8e+19, "conduction_bottom_at": "zone-boundary point k = (0, 0.5, 1)", "distance_to_the_next_conduction_band_eV": 0.49, "hole_mass_mₑ": 1.4, "hole_masses_by_direction_mₑ": {"in the ab plane": 1.4, "along c": 1.5}, "hole_density_of_states_mass_mₑ": 4.5, "effective_density_of_valence_states_at_300_K_per_cm3": 2.4e+20, "valence_top_at": "zone-boundary point k = (0, 0.5, 1)", "distance_to_the_next_valence_band_eV": 0.11}, "structure": {"cell": {"a": 5.043, "c": 24.612}, "sites": [["Ba", "3a", 0, 0, 0], ["Sr", "3b", 0, 0, 0.5], ["Cl", "6c", 0, 0, 0.1286], ["Cl", "6c", 0, 0, 0.3787]], "relaxed_in": "r²SCAN+rVV10", "starting_structure": "a calculated one from the Alexandria database"}, "ground_state": {"method": "r²SCAN+rVV10", "program": "dft", "energy_above_hull_meV_per_atom": 22, "magnetic_order": "none"}, "notes_on_the_results": {"notes": ["HSE06 puts the conduction bottom at Γ, so the electrons' masses may differ from these."]}, "run_times": {"this_property": ["r²SCAN+rVV10 single point with band energies, 2 runs (6 atoms, 64 k-points): 5 s (bands at 10 k-points) and 8 s (bands at 35 k-points) on 4 vCPUs (Intel Xeon).", "r²SCAN+rVV10 single point with band energies, 4 runs (6 atoms, 64 k-points): from 6 s (bands at 208 k-points) to 15 s (bands at 320 k-points) on 16 vCPUs (Intel Xeon), summing to 41 s.", "BoltzTraP2, band interpolation and Boltzmann transport (6 atoms, 4 bands, 482 irreducible k-points): 11 s on 4 vCPUs (AMD EPYC).", "Together these used 13 vCPU-minutes."]}}